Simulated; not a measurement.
{"formula": "Ge3SeS2", "space_group": "P2_1/m", "property": "point defect", "of": {"defect": "Se on S's site", "site": ["S", "2e", 0.7333, 0.25, 0.9491]}, "method": {"name": "HSE06 supercell at one k-point, with the atoms held where r²SCAN+rVV10 left them after a search in PBEsol, and corrected for its size", "program": "VASP 6.6.1, with our DFT code for the band gap and the permittivities, and pydefect 0.10.1 for the correction"}, "notes": ["Charges from +2 to −2 were calculated, in a supercell of 72 atoms whose images lie 11.6 Å apart. There, at one mean-value k-point, away from Γ, VASP relaxed 16 defect structures with PBEsol, and then, with r²SCAN+rVV10, the best at each charge that the defect held. A relaxation stops, often at its first step in the second functional, once it is predicted to gain under 4 meV more in the first or 8 meV in the second, and that gain is counted. One that runs out of steps may have up to 50 meV left. The size correction (after Kumagai and Oba) uses a static permittivity of 18 to 32 by axis. Of two sites it is on the one that is lowest at a charge of 0, by 0.01 eV in PBEsol. Its other charges were started only there, and on another site its levels may differ.", "VASP then ran HSE06 on one of the defect's structures and on the perfect cell, with the atoms held. Those are the states that were stable in r²SCAN or might become so, and the hybrid hasn't tested any other charge. The valence-band top is the perfect cell's highest level, moved by r²SCAN's step from its k-point to the true top, and the gap of 0.9 eV is HSE06's by our DFT code.", "An electron that might trap itself beside it wasn't sought. Only the nearest neighbours are listed, so longer bonds may be left out."], "caution": "The crystal's structure or ground state is in some doubt; see the notes after the results.", "values": {"host_band_gap_eV": 0.9, "stable_charges": [0], "transition_levels": []}, "structure": {"cell": {"a": 5.785, "b": 3.664, "c": 12.435, "beta": 98.87}, "sites": [["Ge", "2e", 0.1215, 0.25, 0.1519], ["Ge", "2e", 0.255, 0.25, 0.4931], ["Ge", "2e", 0.3393, 0.25, 0.8312], ["Se", "2e", 0.5227, 0.25, 0.2841], ["S", "2e", 0.7333, 0.25, 0.9491], ["S", "2e", 0.9478, 0.25, 0.6117]], "relaxed_in": "r²SCAN+rVV10", "starting_structure": "a calculated one from the Alexandria database"}, "ground_state": {"method": "r²SCAN+rVV10", "program": "our DFT code", "energy_above_hull_meV_per_atom": 64, "magnetic_order": "none"}, "notes_on_the_results": {"notes": ["The defect is neutral at every Fermi level, with no level found in the gap. No positive state was found to be stable in the gap. No negative state was found to be stable in the gap.", "Counting from the valence-band top, the study from r²SCAN+rVV10's energies, in the same gap, has no level in the gap.", "At a charge of 0, it has 4 Ge at 2.55 to 3.09 Å, where S had 4 Ge at 2.44 to 3.11 Å.", "The remaining notes are on the crystal's structure and ground state.", "At its size, the gap in r²SCAN+rVV10 is typically 20 to 40% too narrow, by our tests, and can be under half the real one."], "on_the_method": {"known_error": "This sort of defect wasn't checked systematically, but donors' levels deeper than 0.1 eV were 0.3 eV from measured ones on average, and anion vacancies' 0.5 eV."}}, "run_times": {"this_property": ["Our DFT code, r²SCAN single point, 2 runs (12 atoms): 9 s (40 k-points) and 20 s (144 k-points) on 4 vCPUs (AMD EPYC).", "Our DFT code, r²SCAN single point with band energies (12 atoms, 100 k-points, bands at 148 k-points): 15 s on 16 vCPUs (AMD EPYC).", "Our DFT code, r²SCAN single point with band energies, 2 runs (12 atoms, 100 k-points): 17 s (bands at 22 k-points) and 17 s (bands at 30 k-points) on 4 vCPUs (AMD EPYC).", "Our DFT code, HSE06 single point with band energies (12 atoms, 70 k-points, bands at 6 k-points): 3.4 min on 16 vCPUs (AMD EPYC).", "Our DFT code, r²SCAN single point with band energies (12 atoms, 70 k-points, bands at 4 k-points): 19 s on 4 vCPUs (AMD EPYC).", "Our DFT code, r²SCAN DFPT Γ-point phonons, permittivity and Born charges with their ground state (12 atoms, 100 k-points, further k-points of its own for the field's response): 1.7 min on 16 vCPUs (AMD EPYC).", "pydefect, finite-size charge corrections, 12 runs: 2 to 4 s each on 4 vCPUs (AMD EPYC), summing to 35 s.", "Its runs, timed or not, include those on the perfect crystal, and the semilocal search for the defect's structures."]}}